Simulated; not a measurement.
{"material": "ScGa on diamond(001)", "family": "contacts to diamond", "design": {"semiconductor": "diamond", "face": "(001)", "contact": "ScGa", "termination": null}, "name": "ScGa on diamond(001)", "semiconductor": "diamond", "semiconductor_face": "(001)", "contact": "ScGa", "contact_structure": "relaxed from COD 2310243", "contact_space_group": "Cmcm", "spin": "none, so any magnetic order is left out", "terminating_element": null, "segregated_element": null, "method": "Periodic cells of alternating semiconductor and contact, each with two interfaces and its own orientation of the contact, which takes the strain. The learned potential PET-MAD chose each cell's endings and arrangement. Our DFT code then relaxed all but the semiconductor's middle in r²SCAN (PAW, 480 eV). A barrier joins r²SCAN's Fermi level to the bulk's HSE06 band edges through the electrostatic potential in that middle, with spin–orbit coupling in the valence edge. It and the interface energy are means of the cell's two interfaces. The interface energy is against the bulk semiconductor and the strained contact, whose strain energy is the learned potential's, at the chemical potentials given, which are in the middle of any range that is left free, and against the pure element for any added atoms. That with no reservoir has each cell at the potentials that favour it least, of those that the two crystals allow. A relaxation has settled once its forces are under 0.12 eV/Å and the next step promises under 0.03 eV, or once they are under 0.35 eV/Å and two steps have gained under 0.03 eV.", "check_against_measurements": {"summary": "This method failed its comparison with measurements on such contacts. Against published hole barriers of 38 contacts on bare or terminated diamond, it was 0.62 eV off (root mean square), and 0.31 eV too high on average. The difference between two contacts or terminations was 0.66 eV off, which ties with the 0.67 eV of predicting none. Compounds and interface energies are unchecked. That comparison came before terminated faces were made to keep their order, and a rerun of most of those cases was no better. The calculated gap is 5.30 eV, against a measured 5.47 (as quoted by Baumann and Nemanich, Journal of Applied Physics 83, 2072, 1998). So these values are this method's, and aren't known to be a real contact's.", "properties": {}}, "notes": ["with one cell, the barrier is that of the arrangement found, and another search could give a different one", "every interface is clean and at 0 K; the search lets the outer 3 to 4 Å of each crystal mix, which for a reactive metal can take up most or all of the contact, as that may be only 11 Å thick", "the search is short and can miss the lowest arrangement, and the barriers have no image lowering or band bending", "the k-mesh is shifted to leave out the zone's centre, so states at a band's very edge aren't sampled; a negative barrier means that the Fermi level lies in the band, and its size is rough", "VASP supplied the band edges' small steps from the k-mesh to the true extrema, and the spin–orbit shift"], "electron_barrier_eV": 3.96, "hole_barrier_eV": 1.34, "hse06_band_gap_eV": 5.3, "interface_energy_J_per_m2": 3.33, "interface_energy_with_no_reservoir_J_per_m2": 3.5, "values_are": "means over the cells", "cells_without_a_result": 0, "barrier_standard_error_eV": 0.14, "barrier_standard_error_is": "from the 0.14 eV by which such a contact's cells usually scatter", "chemical_potentials_against_the_elements_eV": {"C": 0.0, "Sc": -0.7, "Ga": -0.7}, "cells": [{"contact_face": "(010)", "contact_strains_percent": [2.9, -1.7], "area_angstrom2": 31.7, "formula": "C105Ga14Sc15", "electron_barrier_eV": 3.96, "hole_barrier_eV": 1.34, "interface_energy_J_per_m2": 3.33, "rough_electron_barriers_at_the_semiconductors_upper_and_lower_faces_from_the_field_in_its_middle_eV": [4.06, 3.85], "k_mesh": [6, 6, 1], "largest_force_eV_per_angstrom": 0.324, "relaxation_settled": true, "thickest_mixed_layer_angstrom": 0.0, "contact_atoms": 29, "contact_atoms_over_3.6_angstrom_from_the_semiconductors": 21, "structure_from_the_learned_potential": {"lattice_angstrom": [[2.518, 5.035, 0.0], [-5.035, 2.518, 0.0], [2.478, -1.305, 36.61]], "species": ["Sc", "Sc", "Ga", "Sc", "Sc", "Ga", "Sc", "C", "C", "C", "C", "C", "C", "C", "C", "C", "C", "C", "C", "C", "C", "C", "C", "C", "C", "C", "C", "C", "C", "C", "C", "C", "C", "C", "C", "C", "C", "C", "C", "C", "C", "C", "C", "C", "C", "C", "C", "C", "C", "C", "C", "C", "C", "C", "C", "C", "C", "C", "C", "C", "C", "C", "C", "C", "C", "C", "C", "C", "C", "C", "C", "C", "C", "C", "C", "C", "C", "C", "C", "C", "C", "C", "C", "C", "C", "C", "C", "C", "C", "C", "C", "C", "C", "C", "C", "C", "C", "C", "C", "C", "C", "C", "C", "C", "C", "C", "C", "C", "C", "C", "C", "C", "Sc", "Sc", "Ga", "Ga", "Ga", "Ga", "Sc", "Sc", "Sc", "Sc", "Ga", "Ga", "Ga", "Ga", "Sc", "Sc", "Sc", "Sc", "Ga", "Ga", "Ga", "Ga"], "cartesian_positions_angstrom": [[-1.06, 0.716, -14.327], [-2.923, 4.407, -14.151], [-0.62, 5.187, -12.938], [-0.505, 2.641, -11.878], [-3.805, 2.427, -11.487], [-2.629, 4.885, -11.358], [0.99, 5.078, -10.778], [-2.503, 6.321, -9.842], [-0.0, 1.65, -9.758], [0.003, 3.331, -9.748], [-2.52, 1.743, -9.725], [-2.521, 3.38, -9.71], [1.288, 3.702, -8.94], [-1.284, 6.362, -8.944], [-1.245, 3.691, -8.909], [-3.786, 3.778, -8.9], [-1.26, 1.368, -8.886], [-1.228, 5.027, -8.067], [1.237, 5.044, -8.055], [-3.844, 2.534, -7.981], [-3.72, 5.017, -7.982], [-1.263, 2.534, -7.911], [0.001, 5.029, -7.158], [2.492, 5.045, -7.12], [-2.492, 5.028, -7.121], [0.014, 2.515, -7.086], [-2.54, 2.52, -7.085], [0.011, 3.783, -6.224], [-0.014, 6.281, -6.232], [-2.528, 6.298, -6.24], [-0.007, 1.258, -6.21], [-2.51, 3.775, -6.211], [-1.271, 6.297, -5.344], [-1.266, 1.257, -5.336], [-1.257, 3.78, -5.332], [1.263, 3.782, -5.338], [-3.775, 3.782, -5.333], [-3.772, 2.523, -4.449], [1.264, 5.037, -4.443], [-1.263, 5.04, -4.448], [-1.26, 2.517, -4.448], [1.256, 2.524, -4.448], [0.0, 5.036, -3.561], [-2.518, 2.518, -3.561], [-2.518, 5.036, -3.561], [0.0, 0.0, -3.561], [0.0, 2.518, -3.561], [0.0, 6.294, -2.67], [-2.518, 3.777, -2.67], [-2.518, 6.294, -2.67], [0.0, 1.259, -2.67], [0.0, 3.777, -2.67], [1.259, 3.777, -1.78], [-1.259, 1.259, -1.78], [-1.259, 3.777, -1.78], [-1.259, 6.294, -1.78], [-3.777, 3.777, -1.78], [1.259, 5.036, -0.89], [-1.259, 2.518, -0.89], [-1.259, 5.036, -0.89], [-3.777, 2.518, -0.89], [1.259, 2.518, -0.89], [-2.518, 5.036, 0.0], [0.0, 0.0, 0.0], [0.0, 2.518, 0.0], [0.0, 5.036, 0.0], [-2.518, 2.518, 0.0], [-2.518, 6.294, 0.89], [0.0, 1.259, 0.89], [0.0, 3.777, 0.89], [-2.518, 1.259, 0.89], [-2.518, 3.777, 0.89], [-1.259, 3.777, 1.78], [-1.259, 6.294, 1.78], [-3.777, 3.777, 1.78], [1.259, 3.777, 1.78], [-1.259, 1.259, 1.78], [-1.259, 5.036, 2.67], [-3.777, 2.518, 2.67], [1.259, 2.518, 2.67], [1.259, 5.036, 2.67], [-1.259, 2.518, 2.67], [0.0, 2.518, 3.561], [0.0, 5.036, 3.561], [-2.518, 2.518, 3.561], [-2.518, 5.036, 3.561], [0.0, 0.0, 3.561], [0.004, 1.255, 4.436], [0.001, 3.782, 4.443], [-2.518, 3.779, 4.456], [-2.525, 6.282, 4.458], [-2.522, 1.269, 4.454], [-1.252, 1.276, 5.31], [1.253, 3.753, 5.333], [-1.257, 3.806, 5.346], [-3.782, 3.738, 5.352], [-1.265, 6.288, 5.377], [1.265, 5.035, 6.144], [-1.248, 2.583, 6.203], [-3.798, 4.965, 6.212], [-1.251, 5.055, 6.29], [-3.787, 2.484, 6.299], [-0.004, 2.513, 7.121], [0.091, 5.039, 7.124], [2.426, 5.021, 7.145], [-2.455, 2.538, 7.169], [-2.592, 5.0, 7.196], [-2.094, 1.25, 7.925], [-0.376, 1.256, 7.942], [0.38, 3.773, 7.959], [-2.973, 6.285, 7.976], [-2.494, 3.775, 8.082], [-1.124, 5.287, 9.254], [-1.424, 2.458, 9.562], [-4.025, 3.526, 9.628], [1.386, 3.778, 10.0], [0.788, 5.654, 11.668], [-2.269, 4.388, 11.717], [-4.058, 2.112, 12.144], [0.099, 2.942, 12.315], [1.055, 5.62, 14.499], [-2.603, 4.397, 14.53], [-0.13, 3.104, 15.149], [-1.42, 6.934, 15.092], [1.752, 3.765, 16.749], [-2.043, 2.495, 16.729], [0.482, 1.242, 17.348], [-0.777, 5.02, 17.35], [1.733, 3.76, 19.609], [-2.001, 2.485, 19.583], [0.497, 1.244, 20.215], [-0.784, 4.996, 20.244], [-2.752, 4.502, 21.885], [1.19, 5.574, 21.87]]}, "structure_relaxed_in_r2scan": {"lattice_angstrom": [[2.518, 5.035, 0.0], [-5.035, 2.518, 0.0], [2.585, -1.218, 36.587]], "species": ["Sc", "Sc", "Ga", "Sc", "Sc", "Ga", "Sc", "C", "C", "C", "C", "C", "C", "C", "C", "C", "C", "C", "C", "C", "C", "C", "C", "C", "C", "C", "C", "C", "C", "C", "C", "C", "C", "C", "C", "C", "C", "C", "C", "C", "C", "C", "C", "C", "C", "C", "C", "C", "C", "C", "C", "C", "C", "C", "C", "C", "C", "C", "C", "C", "C", "C", "C", "C", "C", "C", "C", "C", "C", "C", "C", "C", "C", "C", "C", "C", "C", "C", "C", "C", "C", "C", "C", "C", "C", "C", "C", "C", "C", "C", "C", "C", "C", "C", "C", "C", "C", "C", "C", "C", "C", "C", "C", "C", "C", "C", "C", "C", "C", "C", "C", "C", "Sc", "Sc", "Ga", "Ga", "Ga", "Ga", "Sc", "Sc", "Sc", "Sc", "Ga", "Ga", "Ga", "Ga", "Sc", "Sc", "Sc", "Sc", "Ga", "Ga", "Ga", "Ga"], "cartesian_positions_angstrom": [[-1.083, 0.613, -14.28], [-3.002, 4.311, -14.146], [-0.714, 5.175, -12.973], [-0.465, 2.604, -11.913], [-3.841, 2.44, -11.438], [-2.605, 4.845, -11.329], [0.936, 5.066, -10.826], [-2.505, 6.307, -9.857], [-0.002, 1.649, -9.765], [-0.01, 3.312, -9.757], [-2.516, 1.735, -9.744], [-2.518, 3.388, -9.719], [1.282, 3.699, -8.951], [-1.276, 6.349, -8.958], [-1.247, 3.678, -8.909], [-3.783, 3.772, -8.906], [-1.261, 1.359, -8.898], [-1.24, 5.021, -8.089], [1.237, 5.037, -8.069], [-3.839, 2.529, -8.0], [-3.716, 5.013, -7.999], [-1.259, 2.516, -7.922], [-0.006, 5.034, -7.166], [2.492, 5.04, -7.133], [-2.491, 5.028, -7.132], [0.02, 2.51, -7.097], [-2.54, 2.517, -7.094], [0.011, 3.779, -6.234], [-0.012, 6.284, -6.232], [-2.52, 6.295, -6.243], [-0.001, 1.254, -6.22], [-2.514, 3.775, -6.223], [-1.267, 6.29, -5.346], [-1.261, 1.256, -5.343], [-1.257, 3.775, -5.344], [1.264, 3.775, -5.343], [-3.774, 3.771, -5.337], [-3.774, 2.514, -4.45], [1.26, 5.036, -4.451], [-1.259, 5.032, -4.452], [-1.259, 2.517, -4.452], [1.256, 2.513, -4.451], [0.0, 5.036, -3.561], [-2.518, 2.518, -3.561], [-2.518, 5.036, -3.561], [0.0, 0.0, -3.561], [0.0, 2.518, -3.561], [0.0, 6.294, -2.67], [-2.518, 3.777, -2.67], [-2.518, 6.294, -2.67], [0.0, 1.259, -2.67], [0.0, 3.777, -2.67], [1.259, 3.777, -1.78], [-1.259, 1.259, -1.78], [-1.259, 3.777, -1.78], [-1.259, 6.294, -1.78], [-3.777, 3.777, -1.78], [1.259, 5.036, -0.89], [-1.259, 2.518, -0.89], [-1.259, 5.036, -0.89], [-3.777, 2.518, -0.89], [1.259, 2.518, -0.89], [-2.518, 5.036, 0.0], [0.0, 0.0, 0.0], [0.0, 2.518, 0.0], [0.0, 5.036, 0.0], [-2.518, 2.518, 0.0], [-2.518, 6.294, 0.89], [0.0, 1.259, 0.89], [0.0, 3.777, 0.89], [-2.518, 1.259, 0.89], [-2.518, 3.777, 0.89], [-1.259, 3.777, 1.78], [-1.259, 6.294, 1.78], [-3.777, 3.777, 1.78], [1.259, 3.777, 1.78], [-1.259, 1.259, 1.78], [-1.259, 5.036, 2.67], [-3.777, 2.518, 2.67], [1.259, 2.518, 2.67], [1.259, 5.036, 2.67], [-1.259, 2.518, 2.67], [0.0, 2.518, 3.561], [0.0, 5.036, 3.561], [-2.518, 2.518, 3.561], [-2.518, 5.036, 3.561], [0.0, 0.0, 3.561], [0.005, 1.256, 4.445], [0.0, 3.779, 4.439], [-2.517, 3.777, 4.453], [-2.52, 6.288, 4.452], [-2.521, 1.267, 4.456], [-1.254, 1.284, 5.314], [1.255, 3.753, 5.316], [-1.254, 3.806, 5.339], [-3.776, 3.75, 5.351], [-1.266, 6.3, 5.377], [1.266, 5.034, 6.132], [-1.243, 2.585, 6.204], [-3.792, 4.975, 6.212], [-1.262, 5.056, 6.277], [-3.785, 2.502, 6.3], [-0.003, 2.524, 7.111], [0.087, 5.044, 7.097], [2.426, 5.03, 7.133], [-2.456, 2.546, 7.16], [-2.586, 5.012, 7.179], [-2.091, 1.256, 7.919], [-0.381, 1.265, 7.931], [0.385, 3.786, 7.939], [-2.97, 6.296, 7.964], [-2.498, 3.785, 8.088], [-1.138, 5.351, 9.249], [-1.423, 2.48, 9.557], [-4.035, 3.555, 9.601], [1.304, 3.742, 9.93], [0.747, 5.623, 11.663], [-2.149, 4.409, 11.743], [-4.095, 2.122, 12.158], [0.227, 2.91, 12.302], [1.102, 5.607, 14.46], [-2.553, 4.368, 14.528], [-0.086, 3.102, 15.119], [-1.358, 6.894, 15.068], [1.804, 3.742, 16.703], [-1.98, 2.472, 16.709], [0.527, 1.213, 17.318], [-0.725, 5.002, 17.301], [1.804, 3.736, 19.546], [-1.957, 2.472, 19.559], [0.566, 1.21, 20.156], [-0.727, 4.961, 20.168], [-2.711, 4.509, 21.838], [1.241, 5.56, 21.763]]}}], "notes_on_the_results": {"notes": ["the search could add or remove atoms at the chemical potentials given, as if from a reservoir, and the interface energy includes what that gained; had the two crystals been their only source, with pure elements left over, the same cells would give 3.50 J/m², or less if those elements reacted in turn"]}, "run_times": ["structure search with the learned potential PET-MAD (134 atoms): 870 s on 16 vCPUs (AMD EPYC).", "r²SCAN relaxation in our DFT code (134 atoms): 142 s on 16 vCPUs (Intel Xeon).", "r²SCAN single point in our DFT code (134 atoms): 443 s on 16 vCPUs (Intel Xeon)."]}